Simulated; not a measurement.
{"material": "amorphous Si₅₀H₄₀N₁₀ at 1.798 g/cm³", "nominal_atomic_percent": {"H": 40.0, "N": 10.0, "Si": 50.0}, "how_its_cells_were_made": "Learned potentials (NEPs) cooled 6 melts of about 140 atoms (starting temperature 2600 to 3000 K) at 5.8 to 24 K/ps, at the stated density. Of several coolings of each, the amorphous one of lowest energy was annealed by the learned potential PET-MAD. The amorphous ones were 5 from NEP89 and 1 from the NEP fitted to PBEsol. VASP, in r²SCAN+rVV10 without spin, then relaxed each glass's atoms at 0 K. Springs hindered gas molecules from forming while it was hot. The density is an input. So fast a quench leaves far more dangling bonds than a real film has, and the composition may really crystallise or unmix.", "caution": "Some of these results are doubtful; see the notes after them.", "cell": "Number 4 of 6. One cell's values scatter about the glass's.", "atoms_in_the_cell": {"H": 56, "N": 14, "Si": 70}, "structure": {"method": "A learned potential's quench, last relaxed in r²SCAN+rVV10 by our DFT code.", "cubic_cell_side_angstrom": 12.701, "positions_angstrom": {"H": [[9.59, 2.54, 1.18], [4.67, 6.98, 9.28], [11.88, 5.42, 3.08], [6.79, 1.26, 4.38], [7.07, 5.72, 0.95], [6.37, 11.7, 9.96], [10.65, 4.86, 1.06], [2.95, 5.84, 7.39], [6.08, 6.21, 5.83], [2.95, 8.31, 10.78], [5.34, 12.41, 2.62], [6.46, 8.22, 8.21], [4.04, 2.74, 8.34], [4.16, 1.53, 4.81], [2.75, 4.8, 2.68], [2.35, 3.79, 4.91], [2.46, 11.45, 12.01], [8.72, 1.46, 2.88], [2.45, 1.94, 6.77], [3.54, 7.53, 1.86], [5.63, 8.92, 10.38], [7.44, 11.52, 12.39], [2.45, 6.42, 3.86], [7.5, 8.16, 0.64], [4.58, 12.16, 1.17], [2.38, 0.42, 8.66], [3.59, 2.86, 10.52], [4.53, 10.96, 4.09], [12.6, 4.56, 0.88], [0.77, 4.81, 6.38], [4.8, 6.67, 0.02], [12.64, 6.37, 5.13], [3.49, 4.14, 0.49], [3.35, 10.31, 9.54], [2.69, 1.48, 12.27], [4.95, 5.59, 2.18], [5.78, 11.86, 6.64], [4.28, 0.16, 10.22], [7.14, 12.0, 4.3], [4.72, 8.59, 3.94], [3.41, 5.34, 11.35], [6.73, 10.49, 1.64], [8.28, 9.96, 9.59], [4.23, 10.3, 6.98], [2.07, 1.96, 4.08], [1.66, 5.96, 0.17], [8.65, 7.61, 10.73], [1.56, 3.46, 8.25], [1.77, 6.64, 9.7], [2.94, 7.09, 5.31], [4.62, 1.83, 12.69], [7.8, 10.01, 5.46], [6.14, 10.1, 3.14], [3.51, 10.36, 1.15], [4.22, 4.8, 9.53], [10.2, 2.79, 7.45]], "N": [[4.29, 2.69, 2.45], [1.36, 3.65, 11.69], [6.8, 2.41, 1.15], [3.02, 6.3, 4.68], [3.47, 5.01, 7.04], [5.25, 0.03, 1.66], [6.74, 9.8, 2.39], [1.56, 2.74, 1.6], [4.9, 4.05, 4.96], [11.85, 2.17, 0.0], [11.4, 10.54, 4.11], [6.02, 4.26, 7.65], [1.17, 6.02, 10.25], [6.45, 1.96, 3.74]], "Si": [[6.79, 8.13, 1.95], [5.63, 0.24, 9.59], [7.64, 6.52, 10.51], [7.68, 2.5, 2.63], [2.98, 9.74, 6.36], [5.92, 7.74, 9.52], [7.46, 2.98, 12.36], [1.11, 12.09, 2.6], [12.56, 11.78, 4.59], [3.03, 3.65, 1.8], [8.83, 5.04, 9.16], [9.69, 6.49, 7.58], [3.72, 9.69, 4.13], [12.51, 10.78, 7.94], [1.17, 1.7, 2.93], [8.32, 11.27, 4.84], [8.85, 1.46, 11.24], [3.36, 4.78, 5.36], [11.64, 2.2, 3.45], [7.7, 1.79, 6.76], [10.25, 12.06, 1.17], [1.95, 5.29, 11.57], [11.93, 8.98, 3.44], [11.63, 2.35, 7.26], [7.33, 3.4, 8.43], [11.26, 0.92, 5.37], [11.33, 7.53, 8.81], [9.32, 0.04, 6.43], [0.39, 10.06, 10.11], [1.43, 11.51, 6.4], [9.51, 10.6, 10.15], [2.34, 2.34, 11.12], [9.53, 7.17, 5.36], [11.87, 7.64, 5.29], [2.95, 0.57, 7.06], [12.69, 8.56, 7.25], [12.47, 11.42, 0.81], [12.44, 5.58, 9.38], [4.84, 6.9, 1.49], [7.91, 5.33, 12.48], [11.11, 8.93, 10.69], [10.01, 8.46, 2.23], [10.5, 11.91, 8.4], [6.18, 4.73, 5.96], [4.89, 2.59, 4.06], [10.22, 4.94, 5.9], [11.17, 7.96, 0.2], [8.22, 3.79, 5.45], [4.4, 4.19, 8.21], [1.19, 0.72, 9.92], [2.45, 10.13, 2.19], [9.9, 10.71, 3.16], [11.01, 4.42, 3.76], [2.44, 9.11, 9.61], [1.06, 11.72, 11.54], [10.25, 5.72, 12.62], [8.44, 6.95, 3.25], [2.21, 7.94, 7.59], [10.73, 4.58, 10.58], [0.37, 9.18, 1.39], [8.82, 11.94, 11.99], [5.46, 0.49, 7.23], [11.74, 1.07, 9.2], [0.37, 4.13, 7.64], [8.72, 4.52, 3.21], [0.44, 3.28, 0.4], [5.22, 1.71, 1.32], [11.01, 2.32, 11.12], [10.77, 1.65, 1.33], [6.78, 2.15, 10.3]]}}, "density": {"method": "It's an input.", "g_per_cm3": 1.8}, "pressure": {"method": "The static pressure at that density, in r²SCAN+rVV10 by our DFT code.", "known_error": "It was within 1.5 GPa of VASP's in 19 films. It depends on the quench, and isn't a prediction of a deposited film's stress.", "gpa": 0.4}, "thermal_conductivity": {"method": "Calculated by the harmonic theory of Allen and Feldman, in r²SCAN+rVV10 without spin, by our plane-wave PAW DFT code. That relaxed the cell's atoms again at its volume, to 0.003 eV/Å, and found its force constants by perturbation theory, at 500 eV and the k-point (¼, ¼, ¼). They were interpolated to 4×4×4 wavevectors. The long-ranged forces of the Born charges are left out in this cell, where the filled and empty levels at that k-point, which may be a defect's, lie within 0.5 eV, and the levels there are smeared by 0.05 eV. A mode's diffusivity sums its couplings to the others by the heat flux, and we gave that sum's delta function a Gaussian's standard deviation of 1.1 meV, which is four spacings of the lower half of the modes. The modes have Bose–Einstein statistics, and the structure is frozen at every temperature. Anharmonicity, the long free paths of sound waves, any electrons' heat and a film's interfaces are left out.", "known_error": "It failed its check, and can read far too low. For 17 films of silicon nitride, silicon and carbon at room temperature, it gave a median 0.7 of the measured value, and 0.4 to 1.0 for eight in ten. It told them apart no better than one constant does. Hydrogenated silicon came out at a third of the measured value, and a bulk diamond-like carbon at under a tenth. Three carbon films read 0.8 to 1.5 at room temperature, and 0.4 to 0.9 at 100 K.", "at_300_k_w_per_m_k": 0.429, "along_x_y_and_z_at_300_k_w_per_m_k": [0.348, 0.39, 0.548], "by_temperature_w_per_m_k": {"100 K": 0.265, "150 K": 0.337, "200 K": 0.38, "250 K": 0.409, "300 K": 0.429, "400 K": 0.453, "500 K": 0.466, "600 K": 0.474}}, "notes_on_the_results": {"caution": ["Some or all of this glass's cells have partly unmixed, into domains about as wide as a cell. So the values can depend on the cell's size, and needn't be a uniform glass's."]}, "run_times": ["r²SCAN+rVV10 relaxation, perturbation theory and Allen–Feldman sums in our DFT code (140 atoms): 1,912 s on 16 vCPUs (AMD EPYC)."]}